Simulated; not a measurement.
{"formula": "NH4BPO4F", "space_group": "P2_13", "property": "refractive index and optical absorption", "method": {"name": "r²SCAN by independent particles, moved to HSE06's gap, without excitons, local fields, phonons or spin–orbit coupling", "program": "dft", "known_error": "In our tests on 54 crystals with direct gaps over 1.2 eV, it missed the refractive index measured below the gap by 3% on average, while Abbe numbers were about a quarter too high, and absorption near the edge was often only half the measured."}, "notes": ["The onsets share the error of HSE06's gap. In our tests on 19 crystals other than halides to which it gave over 6 eV, HSE06 missed the measured gap, mostly an edge of absorption, by 0.65 eV on average, and was usually too narrow.", "The remaining notes are on the crystal's structure and ground state.", "The gap in r²SCAN is typically 20 to 30% too narrow, by our tests."], "values": {"refractive_index_at_long_wavelengths": 1.51, "electronic_permittivity": 2.27, "refractive_index_at_589_nm": 1.51, "abbe_number": 95, "onset_of_direct_absorption_at_1_per_μm_eV": 8.11, "onset_above_band_gap_eV": 0.3, "onset_of_direct_absorption_at_10_per_μm_eV": 9.45, "direct_absorption_at_589_nm_per_μm": 0, "efficiency_of_an_ideal_solar_cell_0.5_μm_thick_by_direct_absorption_percent": 0.0}, "structure": {"cell": {"a": 7.619}, "sites": [["N", "4a", 0.1187, 0.1187, 0.1187], ["H", "4a", 0.1959, 0.1959, 0.1959], ["H", "12b", -0.0104, 0.151, 0.1424], ["B", "4a", 0.3828, 0.3828, 0.3828], ["P", "4a", 0.8524, 0.8524, 0.8524], ["O", "4a", 0.7391, 0.7391, 0.7391], ["O", "12b", 0.0475, 0.7949, 0.8643], ["F", "4a", 0.4888, 0.4888, 0.4888]], "relaxed_in": "r²SCAN", "starting_structure": "a measured one from the Crystallography Open Database"}, "ground_state": {"method": "r²SCAN", "program": "dft", "energy_above_hull_meV_per_atom": 0, "magnetic_order": "none"}, "notes_on_the_results": {"notes": ["Every transition is moved up by 1.20 eV, which makes the least direct gap 7.86 eV, as in HSE06. The band gap in HSE06 is 7.82 eV, and without phonons nothing is absorbed between the two.", "The transition across r²SCAN's least direct gap, at Γ, is weak: its Kane energy 2|p|²/m is 0.18 eV, as a mean over polarisations. That is summed over the 3 transitions within about 0.03 eV of the lowest. The first transition at that point whose mean Kane energy is 1 eV or more lies 1.32 eV higher.", "Up to 15 eV, the mean ε₂, smoothed, has peaks of 2.6 at 11.9 eV and 2.5 at 13.1 eV."]}, "run_times": {"this_property": ["HSE06 single point with band energies (48 atoms, 3×3×3 k-mesh, bands at 4 k-points): 62 s on 16 vCPUs (AMD EPYC).", "r²SCAN single point with independent-particle optics, 2 runs (48 atoms, 54 k-points): 45 s (1 k-point for the optics, 87 empty bands) and 9.8 min (124 empty bands) on 4 vCPUs (AMD EPYC).", "Together these used 59 vCPU-minutes."]}}